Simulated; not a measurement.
{"formula": "Ba4Ti3O10", "space_group": "Fmm2", "property": "point defect", "of": {"defect": "Ho on Ba's site", "site": ["Ba", "8c", 0, 0.0677, 0]}, "method": {"name": "r²SCAN supercell at one k-point, searched from several starting structures in PBEsol, corrected for its size, and set against HSE06's band edges, with the 4f electrons of Ho held in the core, as many as Ho³⁺ has", "program": "VASP 6.6.1, with our DFT code for the band edges and the permittivity, and pydefect 0.10.1 for the correction", "known_error": "This sort of defect wasn't checked systematically, but donors' levels deeper than 0.1 eV were 0.4 eV from measured ones on average, and anion vacancies' 0.6 eV; any level at which the 4f shell of Ho gains or loses an electron is missing, and so is any charge that needs one; formation energies were 0.5 eV off for Schottky and Frenkel pairs, nearly all in halides, and a like calculation of neutral oxygen vacancies was 0.8 eV off."}, "notes": ["Charges from +1 to −1 were calculated, in a supercell of 85 atoms whose images lie 9.0 Å apart. There, at one mean-value k-point, away from Γ, VASP relaxed eleven defect structures with PBEsol, and then, with r²SCAN, the best at each charge that the defect held. A relaxation stops, often at its first step in the second functional, once it is predicted to gain under 4 meV more in the first or 8 meV in the second, and that gain is counted. One that runs out of steps may have up to 50 meV left. The size correction (after Kumagai and Oba) uses a static permittivity of 29 to 44 by axis. Of two sites it is on the one that is lowest at a charge of +1, by 0.01 eV in PBEsol. Its other charges were started only there, and on another site its levels may differ.", "Only the nearest neighbours are listed, so longer bonds may be left out. In such a compound of Ti, HSE06's gap may be too wide as well as too narrow, and the levels' depths err with it. The edges' error also passes into the formation energies of charged states, and of those with a shallow or localised carrier.", "The remaining notes are on the crystal's structure and ground state.", "The gap in r²SCAN is typically 20 to 30% too narrow, by our tests."], "caution": "Some of these results are doubtful; see the notes after them.", "values": {"host_band_gap_eV": 3.84, "stable_charges": [1, 0], "further_charges_may_be_stable": true, "transition_levels": [{"charges": "+1/0", "above_valence_band_eV": null, "below_conduction_band_eV": null}], "formation_energy_with_fermi_level_at_valence_band_top_eV": {"+1": -2.61, "0": null}, "formation_energy_with_fermi_level_in_mid_gap_eV": -0.69, "growth_for_these_energies": {"favours_the_defect": "most", "chemical_potentials_from_elements_at_0_K_eV": {"Ho": -1.75, "Ba": -0.55}, "in_equilibrium_with": ["solid Ba₂TiO₄ from the Materials Project", "solid BaTiO₃ from the Materials Project", "solid Ho₂O₃ from the Materials Project", "solid Ti₂O from the Materials Project"]}, "unpaired_electrons_outside_4f_shells": {"+1": 0, "0": 1}}, "structure": {"cell": {"a": 5.701, "b": 29.168, "c": 5.722}, "sites": [["Ba", "8c", 0, 0.0677, 0], ["Ba", "8c", 0, 0.2016, 0.0016], ["Ti", "4a", 0, 0, 0.4855], ["Ti", "8c", 0, 0.1374, 0.4879], ["O", "8c", 0, 0.068, 0.5158], ["O", "8c", 0, 0.2036, 0.5152], ["O", "8d", 0.244, 0, 0.2691], ["O", "16e", 0.2446, 0.1369, 0.2669]], "relaxed_in": "r²SCAN", "starting_structure": "a calculated one from the Materials Project"}, "ground_state": {"method": "r²SCAN", "program": "our DFT code", "energy_above_hull_meV_per_atom": 3, "magnetic_order": "none"}, "notes_on_the_results": {"notes": ["Aligned by the mean electrostatic potential, HSE06's valence-band top lies 0.72 eV below r²SCAN's, and its conduction-band bottom 0.43 eV above r²SCAN's, whose gap is 2.69 eV with the supercell's settings. Unless it is said below, a deep level stays put while those edges move, so its depth changes by that edge's shift.", "It isn't known whether the defect can turn negative.", "At a charge of +1, it has 8 O at 2.24 to 2.99 Å, where Ba had 12 O at 2.77 to 2.95 Å (of which 4 O are now 3.24 to 3.39 Å away), and lies 0.5 Å off the site. At a charge of 0 the defect has the localised electron. 42% of its orbital is on one Ti, with 49% in all on four more Ti nearby. The first Ti's 6 bonds to O, of 1.87 to 2.22 Å, change by between −0.14 and +0.18 Å.", "These energies put the crystal 3 meV per atom above its competing phases of other formulas, which is within the functional's error, so it is taken as level with them, which narrows the chemical potentials' range or fixes them.", "The following capture's numbers are only for information, and aren't settled, since the energy of one of its two charges isn't. At a charge of 0 the defect can capture a hole from the valence-band top, which frees 3.54 eV. The atoms then move, by 2.6 amu^½ Å in mass-weighted distance, and give 0.85 eV to phonons, so the emission peaks at 2.69 eV. Of that relaxation, 0.29 eV is the correction for the cell's size, mostly for the ions' polarisation beyond it. The motion and its forces are only those within the cell. By the forces that set off that motion, the phonons' mean energy is 60 meV, and so the Huang–Rhys factor is 14. That makes the band 0.53 eV wide at half its height in the cold, and 0.59 eV at 300 K. The two states' parabolas cross 2.1 eV up, which is the classical barrier to capture without light. Any error in HSE06's gap passes into these energies.", "The 4f electrons of Ho are held in the core, so any band edge, level or trapping that they would bring is left out. At a charge of −1 the extra electrons spread widely from each of the search's usual starting structures that settled in PBEsol, whose conduction band lies too low. So four distorted starting structures were relaxed again at a k-point where that band lies 0.20 eV higher. None gave a settled structure with those electrons localised in the gap. A DX centre isn't ruled out.", "At a charge of 0 the electron is loosely trapped. In our tests such ones came out up to 1.1 eV deeper than in HSE06, so that charge's energy and levels aren't settled.", "These numbers aren't settled, and are only for information. With the Fermi level at the valence-band top, the formation energy came out at 0.93 eV at a charge of 0. A localised carrier's energy is from an orbital of the distorted cell without it, and moves with its band edge from r²SCAN to HSE06. Counted from the valence-band top, the runs put the level (+1/0) at 3.54 eV.", "O₂ is taken as no richer than at 1000 K and 1 bar, and all else is at 0 K. With the Fermi level less than 2.61 eV above the valence-band top its energy is below zero, so it would form until it had pushed the Fermi level back."]}, "run_times": {"this_property": ["Our DFT code, r²SCAN single point (17 atoms, 40 k-points): 17 s on 4 vCPUs (AMD EPYC).", "Our DFT code, HSE06 single point with band energies (17 atoms, 49 k-points, bands at 4 k-points): 2.2 min on 16 vCPUs (AMD EPYC).", "Our DFT code, r²SCAN single point with band energies (17 atoms, 81 k-points, bands at 4 k-points): 24 s on 4 vCPUs (AMD EPYC).", "Our DFT code, r²SCAN DFPT Γ-point phonons, permittivity and Born charges with their ground state (17 atoms, 60 k-points, further k-points of its own for the field's response): 45 s on 16 vCPUs (AMD EPYC).", "pydefect, finite-size charge corrections, 17 runs: 2 to 8 s each on 4 vCPUs (AMD EPYC), summing to 56 s.", "Its runs, timed or not, include those on the perfect crystal, and any on an element, but not those behind its hull of competing phases."]}}